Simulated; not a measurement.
{"formula": "Sr2IrNbO6", "space_group": "Fm-3m", "property": "refractive index and optical absorption", "method": {"name": "r²SCAN by independent particles, moved to HSE06's gap, without excitons, local fields, phonons or spin–orbit coupling", "program": "dft", "known_error": "In our tests on 54 crystals with direct gaps over 1.2 eV, it missed the refractive index measured below the gap by 3% on average, while Abbe numbers were about a quarter too high, and absorption near the edge was often only half the measured."}, "notes": ["If p, d or f levels of Ir form a band edge, spin–orbit coupling mixes them, which can brighten a weak or forbidden transition, though not one that parity forbids.", "If this gap lies between the filled and the empty d levels of Ir, excitations within that shell can absorb light far below it.", "The onsets share the error of HSE06's gap. We have no test on such crystals, and in our tests on nine compounds of Pd, Pt or Ir without moments, none an oxide, fluoride or chloride, HSE06 missed the measured gap by 0.3 eV on average, either way.", "The remaining notes are on the crystal's structure and ground state.", "In our tests on compounds of Rh, Ir, Pd, Pt or Au with oxygen or a halogen, the gap in r²SCAN was typically 30 to 50% narrower than HSE06's, which may itself be too wide.", "With spin–orbit coupling a gap in r²SCAN is usually too narrow, so it needn't be nearer the real one than the gap without."], "caution": "Some of these results are doubtful; see the notes after them.", "structure": {"cell": {"a": 7.977}, "sites": [["Sr", "8c", 0.25, 0.25, 0.25], ["Ir", "4a", 0, 0, 0], ["Nb", "4b", 0.5, 0.5, 0.5], ["O", "24e", 0.2531, 0, 0]], "relaxed_in": "r²SCAN", "starting_structure": "a calculated one from the Open Quantum Materials Database"}, "values": {"refractive_index_at_long_wavelengths": 2.37, "electronic_permittivity": 5.64, "refractive_index_at_589_nm": 2.51, "abbe_number": 12, "onset_of_direct_absorption_at_1_per_μm_eV": 3.72, "onset_above_band_gap_eV": 0.67, "onset_of_direct_absorption_at_10_per_μm_eV": 3.88, "direct_absorption_at_589_nm_per_μm": 0, "efficiency_of_an_ideal_solar_cell_0.5_μm_thick_by_direct_absorption_percent": 0.7}, "ground_state": {"method": "r²SCAN", "program": "dft", "energy_above_hull_meV_per_atom": 13, "magnetic_order": "none"}, "notes_on_the_results": {"notes": ["Every transition is moved up by 1.26 eV, which makes the least direct gap 3.15 eV, as in HSE06. The band gap in HSE06 is 3.06 eV, and without phonons nothing is absorbed between the two.", "The transition across r²SCAN's least direct gap, at X, is forbidden or nearly so: its Kane energy 2|p|²/m is under 0.01 eV. No transition at that point up to 3.0 eV higher has a mean Kane energy of 1 eV.", "Direct absorption that is under 1 per μm, but can still matter in a thick piece, begins at the least direct gap of 3.15 eV.", "Up to 10 eV, the mean ε₂, smoothed by 0.1 eV, has peaks of 19 at 4.0 eV and 7.2 at 7.2 eV.", "Sunlight (AM1.5G) offers 1.6 mA/cm² above the band gap of 3.06 eV, of which a film 500 nm thick on a mirror, with no reflection at its front, absorbs 0.3 by direct transitions. With only the radiative loss of a perfect absorber with that gap, a film's efficiency would be 0.7%.", "Spin–orbit coupling, which is left out, narrows the least direct gap by 0.18 eV, and may move the onsets by as much."]}, "run_times": {"this_property": ["HSE06 single point with band energies (10 atoms, 4×4×4 k-mesh, bands at 1 k-point): 9 s on 16 vCPUs (AMD EPYC).", "r²SCAN single point with independent-particle optics (10 atoms, 5×5×5 k-mesh, 92 bands, k·p interpolation between the k-points): 19 s on 4 vCPUs (AMD EPYC).", "r²SCAN single point with independent-particle optics (10 atoms, 5×5×5 k-mesh, 1 k-point for the optics, 35 empty bands): 6 s on 4 vCPUs (AMD EPYC).", "Together these used 4.1 vCPU-minutes."]}}